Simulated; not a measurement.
{"title": "H* + H* → H₂(g), at the two atoms of one dimer (Si–H and Si–H) on Si(001)-2×1, strained by −3.0% in its plane", "sort": "recombinative desorption", "process": "epitaxy on Si from the vapour, or its doping, pretreatment or contamination", "equation": "H* + H* → H₂(g)", "surface": "Si(001)-2×1, strained by −3.0% in its plane: rows of dimers, eight to a cell. It is clean but for the reacting site. The site is the two atoms of one dimer (Si and Si), which each bear H. In the equation, * marks a group on the surface.", "series": [{"series": "recombinative desorption, as the strain changes (reaction: H* + H* → H₂(g); crystal: Si; face: (001)-2×1; cover of the other sites: none; at the two atoms of one dimer (Si–H and Si–H))", "what_changes": "the strain", "here": "strained by −3.0% in its plane"}, {"series": "recombinative desorption, as the reaction changes (crystal: Si; face: (001)-2×1; cover of the other sites: none; site: the two atoms of one dimer; strain: strained by −3.0% in its plane)", "what_changes": "the reaction", "here": "H* + H* → H₂(g), at the two atoms of one dimer (Si–H and Si–H)"}, {"series": "recombinative desorption, as the crystal changes (reaction: H* + H* → H₂(g); face: (001)-2×1; cover of the other sites: none; site: the two atoms of one dimer; strain: strained by −3.0% in its plane)", "what_changes": "the crystal", "here": "Si, at the two atoms of one dimer (Si–H and Si–H)"}, {"series": "recombinative desorption, as the cover of the other sites changes (reaction: H* + H* → H₂(g); crystal: Si; face: (001)-2×1; strain: strained by −3.0% in its plane; at the two atoms of one dimer (Si–H and Si–H))", "what_changes": "the cover of the other sites", "here": "none"}, {"series": "recombinative desorption, as the site changes (reaction: H* + H* → H₂(g); crystal: Si; face: (001)-2×1; cover of the other sites: none; strain: strained by −3.0% in its plane)", "what_changes": "the site", "here": "at the two atoms of one dimer (Si–H and Si–H)"}], "method": {"slab": "The slab has 7 atomic layers, and was built, before its strain, at the bulk's r²SCAN+rVV10 lattice constants. Its lowest two layers are held, as is the underside's ending of H. The top's reconstruction and cover were chosen, and weren't tested against others. For this record DFT relaxed all but the 64 held atoms of the slab's 146 (Si₁₁₂H₃₄), in a periodic cell of 14.91 by 14.91 Å at 90° (2.22 nm²) that is 25 Å high.", "dft": "Plane-wave PAW DFT in our DFT code, with a cutoff of 510 eV (around which the plane waves fade out), the single k-point (0.25, 0.25), Gaussian smearing of 0.02 eV and a dipole correction. Each gas is one molecule in a box, at the same cutoff. Structures were converged on r²SCAN+rVV10's own forces, to 0.03 eV/Å unless a doubt says otherwise, by our optimiser, in which a learned potential only chooses the next point. Each energy is then a single point with a search for lower electronic states, magnetic ones included. The values in HSE06-D3(BJ), rev-vdW-DF2 and RPBE are such single points on r²SCAN+rVV10's structures, and not those methods' own minima or saddles. RPBE has no dispersion term, so can put a state that dispersion binds, as it does a large adsorbed molecule, far too high.", "search": "Paths were searched with the potential PET-MAD (PET-MAD-S 1.6, learned from r²SCAN without spin), with D3(BJ) added. From 3 choices of reacting atoms it relaxed 96 poses with the bonds half made, tried to climb from 3 of them to saddles, and drove the bonds from 10 other starts, and found 13 paths, repeats included. 2 of the lowest paths were then tried in DFT. The record gives one that runs downhill from the gas if there is one, and otherwise the lowest, preferring those without side reactions. Each saddle has a negative curvature in DFT, and was followed down on both sides. A lower path, or another reaction altogether, may exist.", "zero_point_terms": "They are harmonic, from the vibrations of 8 atoms at and around the reacting bonds, with all the others held. Each is for r²SCAN+rVV10's own states, and needn't suit a method whose value is between others."}, "known_errors": ["This sort of step missed our check against measurements. Against 6 measured barriers to the desorption of H₂ from Si, Ge and diamond, and of HCl and HBr from Ge, with zero-point terms added and the lowest of our mechanisms for each, r²SCAN+rVV10 was off by 0.33 eV on average (15% of their mean size), and too high in 4. On the same structures the error was 0.34 eV (15%) in HSE06-D3(BJ), 0.43 eV (19%) in rev-vdW-DF2, 0.49 eV (21%) in RPBE. Of 8 differences over 0.3 eV between those cases, r²SCAN+rVV10 had the right sign in 8, and was off by 0.63 eV (39%) on average. Most of the references rest on desorption peaks with an assumed prefactor, and are uncertain by about 15%. The largest misses, on diamond, are each for one mechanism. ", "In 94 random steps of this kind, a second search with two to four times the tries found a path more than 0.1 eV lower, or one with no barrier, in 6, where barriers averaged 1.0 eV. Six slower ones hadn't ended, and neither search can find a mechanism that wasn't among its routes.", "On our structures, mostly of non-metals, VASP's single points repeated 133 of r²SCAN+rVV10's barriers to 0.008 eV on average (1% of their mean size), and 159 reaction energies to 0.012 eV (1%). A finer k-mesh moved such values by under 0.01 eV on average (under 1%), and by 0.17 eV at most.", "Energies are electronic ones, extrapolated to no smearing, with no zero-point, thermal or entropy terms and no spin–orbit coupling. They hold for this slab and coverage, and the slab's size wasn't varied for this case."], "reacting_bonds": {"site_and_mechanism": "the two groups join and leave", "bonds_to_form": ["H145–H146"], "bonds_to_break": ["Si11–H145", "Si12–H146"], "pairs_that_the_search_drew_together": ["Si12–H145"]}, "outcome": "One saddle was found on the path.", "values": [{"quantity": "barrier", "definition": "The energy of the saddle less that of the surface before the step.", "eV": {"r²SCAN+rVV10": 2.45, "HSE06-D3(BJ)": 2.41, "rev-vdW-DF2": 2.29, "RPBE": 2.29}, "agreement": "The slab's 3 methods with dispersion span 0.16 eV, or 7% of r²SCAN+rVV10's value.", "zero_point_term_to_add_eV": {"r²SCAN+rVV10": -0.1}}, {"quantity": "reverse barrier", "definition": "The energy of the saddle less that of the path's end.", "eV": {"r²SCAN+rVV10": 0.5, "HSE06-D3(BJ)": 0.54, "rev-vdW-DF2": 0.62, "RPBE": 0.68}, "agreement": "The slab's 3 methods with dispersion span 0.12 eV, or 24% of r²SCAN+rVV10's value.", "zero_point_term_to_add_eV": {"r²SCAN+rVV10": 0.01}}, {"quantity": "reaction energy", "definition": "The energy of the products apart less that of the surface before the step. It's negative where the step releases energy. The surface after is the lowest of 3 relaxed forms.", "eV": {"r²SCAN+rVV10": 2.02, "HSE06-D3(BJ)": 1.98, "rev-vdW-DF2": 1.75, "RPBE": 1.59}, "agreement": "The slab's 3 methods with dispersion agree on the sign, and span 0.27 eV, or 13% of r²SCAN+rVV10's value. RPBE, without dispersion, has the same sign as r²SCAN+rVV10.", "zero_point_term_to_add_eV": {"r²SCAN+rVV10": -0.16}}, {"quantity": "reaction energy before anything leaves", "definition": "The energy of the path's end less that of the surface before the step.", "eV": {"r²SCAN+rVV10": 1.95, "HSE06-D3(BJ)": 1.87, "rev-vdW-DF2": 1.67, "RPBE": 1.61}, "agreement": "The slab's 3 methods with dispersion agree on the sign, and span 0.28 eV, or 14% of r²SCAN+rVV10's value. RPBE, without dispersion, has the same sign as r²SCAN+rVV10.", "zero_point_term_to_add_eV": {"r²SCAN+rVV10": -0.11}}, {"quantity": "desorption energy of what leaves", "definition": "The energy of the products apart less that of the path's end. It includes the surface's relaxation afterwards, and no barrier to it was searched for.", "eV": {"r²SCAN+rVV10": 0.07, "HSE06-D3(BJ)": 0.11, "rev-vdW-DF2": 0.08, "RPBE": -0.03}, "agreement": "The slab's 3 methods with dispersion agree on the sign, and span 0.04 eV.", "zero_point_term_to_add_eV": {"r²SCAN+rVV10": -0.05}}], "rate_constants": {"about": "log₁₀ of rates in s⁻¹ over one saddle at one site, by harmonic transition-state theory. Each takes its method's energies, and r²SCAN+rVV10's quantum vibrations of the atoms that the zero-point terms cover, with those under 50 cm⁻¹ raised to that. The spread is that of the methods with dispersion. It isn't the whole error, since tunnelling, other paths, anharmonic motion and the other atoms' entropy are left out. None is given where a barrier is too low for the theory, or from a molecule that the method binds by under 3kT. They haven't been checked against measurements, and aren't rates of growth or etching.", "tables": [{"of": "From the surface before the step over the saddle.", "rates": [{"celsius": 400, "log10_per_second": {"r²SCAN+rVV10": -4.4, "HSE06-D3(BJ)": -4.1, "rev-vdW-DF2": -3.2, "RPBE": -3.2}, "spread_in_decades": 1.2}, {"celsius": 600, "log10_per_second": {"r²SCAN+rVV10": -0.3, "HSE06-D3(BJ)": 0.0, "rev-vdW-DF2": 0.6, "RPBE": 0.6}, "spread_in_decades": 0.9}, {"celsius": 800, "log10_per_second": {"r²SCAN+rVV10": 2.3, "HSE06-D3(BJ)": 2.5, "rev-vdW-DF2": 3.0, "RPBE": 3.0}, "spread_in_decades": 0.7}, {"celsius": 1000, "log10_per_second": {"r²SCAN+rVV10": 4.1, "HSE06-D3(BJ)": 4.2, "rev-vdW-DF2": 4.7, "RPBE": 4.7}, "spread_in_decades": 0.6}]}]}, "notes": ["HSE06-D3(BJ)'s values are less sure, since the program warned of the surface before the step, the saddle, the path's end and the surface after the step (dispersion reference change)."], "states": {"about": "All of these are r²SCAN+rVV10's, unless a key names another method. An atom's number is its place in the cell, and a bonded neighbour is any atom within about 1.3 times the sum of the covalent radii, which at a saddle can be a mere contact. Energies count from the surface before the step, with any arriving gas far away. An imaginary wavenumber is from DFT's curvature along a direction that the optimiser's model gave, so its size is a lower limit. Stiff vibrations are the harmonic ones above 1300 cm⁻¹, of the atoms around the reacting bonds alone. Bader's charges are left out where their basins were doubtful, and on a slab with covalent bonds between like atoms, where their signs can mislead. Löwdin's are on another scale, and are too positive by the electrons that their orbitals miss, as their mean shows. A slab's gap and edges are those of the whole thin slab at its k-points, surface states and underside included, so they aren't the material's own. Those points omit Γ, so they can overstate even the slab's gap, and serve only to compare states. Where a molecule has no bound empty level, its LUMO is a state of its box. The dipole is the whole cell's, and is positive where its positive end is on top.", "in_order": [{"state": "the surface before the step", "is": "a minimum", "energy_eV": 0.0, "lengths_Å": {"H145–H146": 3.55, "Si11–H145": 1.49, "Si12–H146": 1.49, "Si12–H145": 3.31}, "stiff_vibrations_per_cm": [2164, 2175], "bonded_neighbours_Å": {"Si11": "H145 1.49, Si23 2.33, Si27 2.33, Si12 2.39", "Si12": "H146 1.49, Si24 2.33, Si28 2.33, Si11 2.39", "H145": "Si11 1.49", "H146": "Si12 1.49"}, "loewdin_charges_e": {"Si11": 0.18, "Si12": 0.16, "H145": -0.04, "H146": -0.04, "mean of all atoms": 0.04}, "gap_eV": {"r²SCAN+rVV10": 0.91, "HSE06-D3(BJ)": 1.32}, "band_edges_from_the_vacuum_eV": {"r²SCAN+rVV10": {"highest_filled": -5.4, "lowest_empty": -4.49}, "HSE06-D3(BJ)": {"highest_filled": -5.6, "lowest_empty": -4.28}}, "dipole_e_Å": -0.21}, {"state": "the path's start", "is": "a minimum", "energy_eV": 0.0, "lengths_Å": {"H145–H146": 3.54, "Si11–H145": 1.49, "Si12–H146": 1.49, "Si12–H145": 3.31}}, {"state": "the saddle", "is": "a saddle", "energy_eV": 2.45, "lengths_Å": {"H145–H146": 1.01, "Si11–H145": 2.03, "Si12–H146": 1.65, "Si12–H145": 1.7}, "angles_deg": {"Si11–H145–H146": 152, "Si12–H146–H145": 75}, "imaginary_wavenumber_per_cm": 955, "stiff_vibrations_per_cm": [1473, 1788], "bonded_neighbours_Å": {"Si11": "Si27 2.36, Si23 2.36, Si12 2.46", "Si12": "H146 1.65, H145 1.70, Si28 2.32, Si24 2.32, Si11 2.46", "H145": "Si12 1.70", "H146": "Si12 1.65"}, "loewdin_charges_e": {"Si11": -0.17, "Si12": 0.25, "H145": 0.15, "H146": 0.05, "mean of all atoms": 0.04}, "gap_eV": {"r²SCAN+rVV10": 0.93, "HSE06-D3(BJ)": 1.32}, "dipole_e_Å": -0.19}, {"state": "the path's end", "is": "a minimum", "energy_eV": 1.95, "lengths_Å": {"H145–H146": 0.75, "Si11–H145": 3.99, "Si12–H146": 3.05, "Si12–H145": 2.94}, "stiff_vibrations_per_cm": [4347], "bonded_neighbours_Å": {"Si11": "Si12 2.35, Si27 2.37, Si23 2.37", "Si12": "Si28 2.30, Si24 2.30, Si11 2.35", "H145": "H146 0.75", "H146": "H145 0.75"}, "loewdin_charges_e": {"Si11": -0.13, "Si12": 0.27, "H145": 0.04, "H146": 0.04, "mean of all atoms": 0.04}, "gap_eV": {"r²SCAN+rVV10": 0.89, "HSE06-D3(BJ)": 1.3}, "dipole_e_Å": -0.25}, {"state": "the surface after the step", "is": "a minimum", "bonded_neighbours_Å": {"Si11": "Si27 2.30, Si23 2.30, Si12 2.34", "Si12": "Si11 2.34, Si24 2.37, Si28 2.37"}, "loewdin_charges_e": {"Si11": 0.26, "Si12": -0.12, "mean of all atoms": 0.04}, "gap_eV": {"r²SCAN+rVV10": 0.88, "HSE06-D3(BJ)": 1.29}, "band_edges_from_the_vacuum_eV": {"r²SCAN+rVV10": {"highest_filled": -5.46, "lowest_empty": -4.58}, "HSE06-D3(BJ)": {"highest_filled": -5.64, "lowest_empty": -4.36}}, "dipole_e_Å": -0.28}, {"state": "the leaving gas", "is": "a molecule of H₂", "lengths_Å": {"H145–H146": 0.74}, "stiff_vibrations_per_cm": [4431], "bonded_neighbours_Å": {"H145": "H146 0.74", "H146": "H145 0.74"}, "loewdin_charges_e": {"H145": 0.04, "H146": 0.04, "mean of all atoms": 0.04}, "homo_lumo_gap_eV": {"r²SCAN+rVV10": 10.91, "HSE06-D3(BJ)": 11.49}}]}, "structures": {"about": "Positions in Å of the reacting groups and the atoms that hold them, with the vacuum along +z. The slab is periodic in its plane, so two bonded atoms may be printed a cell apart. The minima and saddles are r²SCAN+rVV10's.", "the path's start": "Si11 8.20 7.46 15.22; Si12 10.59 7.46 15.19; Si23 7.55 5.63 13.92; Si24 11.09 5.53 13.97; Si27 7.55 9.28 13.92; Si28 11.09 9.39 13.97; H145 7.58 7.46 16.58; H146 11.13 7.46 16.58", "the saddle": "Si11 8.02 7.46 15.46; Si12 10.41 7.46 14.85; Si23 7.56 5.69 13.96; Si24 11.08 5.44 13.94; Si27 7.56 9.22 13.96; Si28 11.08 9.48 13.94; H145 9.80 7.46 16.44; H146 10.80 7.46 16.46", "the path's end": "Si11 7.99 7.46 15.52; Si12 10.20 7.46 14.73; Si23 7.55 5.71 13.98; Si24 11.10 5.48 13.97; Si27 7.55 9.20 13.98; Si28 11.10 9.44 13.97; H145 11.53 7.44 17.36; H146 12.20 7.45 17.03"}, "run_times": ["relaxations with the learned potential PET-MAD and D3(BJ) (146 atoms): 35 s on 8 vCPUs (AMD EPYC).", "r²SCAN+rVV10 relaxation in our DFT code, with the learned potential PET-MAD choosing the steps, 5 runs (144 to 146 atoms): 78 to 152 s each on 16 vCPUs (AMD EPYC, Intel Xeon).", "r²SCAN+rVV10 single point in our DFT code, with a search for lower electronic states, 9 runs (144 to 146 atoms): 123 to 599 s each on 16 vCPUs (AMD EPYC, Intel Xeon).", "search for the step's paths with the learned potential PET-MAD and D3(BJ) (146 atoms): 494 s on 16 vCPUs (Intel Xeon).", "r²SCAN+rVV10 search for saddles and their ends in our DFT code, with the learned potential PET-MAD choosing the steps (146 atoms): 4,540 s on 16 vCPUs (Intel Xeon).", "r²SCAN+rVV10 relaxation of a molecule in our DFT code, with the learned potential PET-MAD choosing the steps (2 atoms): 26 s on 8 vCPUs (AMD EPYC).", "r²SCAN+rVV10 single point of a molecule in our DFT code, with a search for lower electronic states (2 atoms): 23 s on 8 vCPUs (AMD EPYC).", "rev-vdW-DF2 single point of a molecule in our DFT code, with a search for lower electronic states (2 atoms): 20 s on 8 vCPUs (AMD EPYC).", "RPBE single point of a molecule in our DFT code, with a search for lower electronic states (2 atoms): 10 s on 8 vCPUs (AMD EPYC).", "HSE06-D3(BJ) single point of a molecule in our DFT code, with a search for lower electronic states (2 atoms): 17 s on 8 vCPUs (AMD EPYC).", "rev-vdW-DF2 single point in our DFT code, with a search for lower electronic states (146 atoms): 83 s on 16 vCPUs (AMD EPYC).", "RPBE single point in our DFT code, with a search for lower electronic states (146 atoms): 178 s on 16 vCPUs (Intel Xeon).", "HSE06-D3(BJ) single point in our DFT code, with a search for lower electronic states (146 atoms): 24 s on one H200.", "rev-vdW-DF2 single points on 3 structures in our DFT code, with a search for lower electronic states (146 atoms): 274 s on 16 vCPUs (AMD EPYC).", "RPBE single points on 3 structures in our DFT code, with a search for lower electronic states (146 atoms): 216 s on 16 vCPUs (AMD EPYC).", "HSE06-D3(BJ) single points on 3 structures in our DFT code, with a search for lower electronic states (146 atoms): 62 s on one H200.", "r²SCAN+rVV10 force constants by finite differences in our DFT code, 4 runs (144 to 146 atoms): 670 to 860 s each on 16 vCPUs (AMD EPYC, Intel Xeon).", "r²SCAN+rVV10 force constants by finite differences in our DFT code (2 atoms): 38 s on 8 vCPUs (AMD EPYC)."]}